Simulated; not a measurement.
{"formula": "Li2PbSiSeS3", "space_group": "Cm", "property": "band gap", "method": {"name": "HSE06, without phonons or spin–orbit coupling, but for the values that name the coupling", "program": "dft", "known_error": "In our tests on 56 compounds of Tl, Pb or Bi, HSE06 without spin–orbit coupling missed the measured gap by 0.5 eV on average, and was usually too wide."}, "notes": ["HSE06's band edges were sought on its k-mesh, at points where the ground state's bands lie at or near their edges, and where its own levels pointed to a narrower gap. So a place that symmetry doesn't fix is usually taken from those bands, and is only rough.", "The change that spin–orbit coupling makes to the gap is from HSE06 made self-consistent with it.", "In our tests on 16 gaps under 4 eV, HSE06 with the coupling was 0.2 eV narrower than measured on average, and it can be 1 eV narrower in an ionic crystal.", "Coordinates of k are in the reciprocal axes of the conventional cell."], "values": {"band_gap_eV": 2.8, "gap_type": "indirect", "valence_top_at": "zone-boundary point k = (0.5, 0.5, −0.5)", "conduction_bottom_at": "near k = (0.16, 0.72, 0.26)", "least_direct_gap_eV": 2.88, "least_direct_gap_at": "near k = (0.24, 0.62, −0.43)", "band_gap_with_spin_orbit_eV": 1.92, "least_direct_gap_with_spin_orbit_eV": 2.05}, "structure": {"cell": {"a": 7.922, "b": 9.161, "c": 6.066, "beta": 129.62}, "sites": [["Li", "4b", 0, 0.2417, 0], ["Pb", "2a", 0.5013, 0, 0.521], ["Si", "2a", 0.9707, 0, 0.4809], ["Se", "2a", 0.3316, 0, 0.8786], ["S", "2a", 0.9397, 0, 0.1056], ["S", "4b", 0.3229, 0.3094, 0.4926]], "relaxed_in": "r²SCAN", "starting_structure": "a calculated one from the Open Quantum Materials Database"}, "ground_state": {"method": "r²SCAN", "program": "dft", "energy_above_hull_meV_per_atom": 24, "band_gap_eV": 2.45, "band_gap_with_spin_orbit_eV": 1.58, "magnetic_order": "none"}, "run_times": {"this_property": ["HSE06 single point with band energies, 2 runs (8 atoms): 6 s (3×3×3 k-mesh, bands at 5 k-points) and 19 s (60 k-points, bands at 7 k-points) on 16 vCPUs.", "HSE06+SOC single point with band energies (8 atoms, 3×3×3 k-mesh, bands at 5 k-points): 33 s on 16 vCPUs (AMD EPYC).", "Together these used 15 vCPU-minutes."]}}